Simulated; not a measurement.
{"formula": "Ca3UO6", "space_group": "P2_1/c", "property": "relaxed structure and formation energy", "method": {"name": "r²SCAN", "program": "dft", "known_error": "On compounds of Pa to Cm in our tests, with or without rVV10, it missed over 50 measured formation enthalpies by 0.07 to 0.08 eV per atom and 147 volumes by 2.2% on average. Its competing phases and elements may have used any of our builds. Put on one zero, their energies agreed within 0.13 meV per atom in nine of ten, but about one magnetic run in fifty ended in another state."}, "notes": ["A learned potential took the relaxation's first steps, and DFT finished it. No distortion of lower symmetry was looked for, except any that an order of spins or orbitals brings, so the crystal may be unstable against one.", "The values with spin–orbit coupling rest on a further run, with no atom moved. All the others leave it out. With Pa to Cm we haven't tested the coupling's effect on the formation energy against measurement, and it can differ much between functionals and between programs.", "The hull is built from a list of measured and predicted phases of these elements, in the same method. Most of those were relaxed by a learned potential and then loosely by DFT, which in a few left the potential's cell as it was.", "In our tests the cohesive energies of Th to Cm missed by up to 1 eV per atom.", "A label such as Ca1 counts that element's sites, in the structure's order.", "The formation energy is relative to fcc Ca, α-U and O₂ molecules.", "A real form can lie above another if it is made at high pressure or temperature. DFT can also misrank two forms, as r²SCAN puts rutile above anatase, and hcp Co above bcc.", "Uranium has no stable isotope, so this crystal is radioactive.", "Where empty 5f levels set the gap, that in r²SCAN can be far narrower than a hybrid functional's, and we haven't tested it against measurement.", "With spin–orbit coupling a gap in r²SCAN is usually too narrow, so it needn't be nearer the real one than the gap without."], "values": {"formation_energy_eV_per_atom": -3.396, "energy_above_hull_meV_per_atom": 25, "cohesive_energy_eV_per_atom": 6.27, "band_gap_eV": 2.4, "gap_is_direct": false, "least_direct_gap_eV": 2.43, "density_g_per_cm3": 5.34, "volume_Å3_per_atom": 14.12, "magnetic_order": "none", "formation_energy_with_spin_orbit_eV_per_atom": -3.424, "band_gap_with_spin_orbit_eV": 2.14, "least_direct_gap_with_spin_orbit_eV": 2.17, "dimensions_of_bonding": 3, "is_polar": false, "nearest_neighbours_Å": {"U–O": 2.06, "Ca–O": 2.28}, "neighbours": {"Ca1": "6 O (2 at 2.28, 2 at 2.34 and 2 at 2.39 Å) [CaO₆ octahedron, angles 83 to 97°]", "Ca2": "7 O at 2.33 to 2.85 Å [1 more O at 3.21 Å]", "U": "6 O (2 at 2.06 and 4 at 2.10 Å) [UO₆ octahedron, angles 87 to 93°]", "O1": "1 U at 2.06 Å and 4 Ca (2 at 2.28 to 2.34 and 2 at 2.80 to 2.85 Å)", "O2": "1 U at 2.10 Å and 3 Ca (1 at 2.34, 1 at 2.35 and 1 at 2.59 Å)", "O3": "1 U at 2.10 Å and 3 Ca (1 at 2.33, 1 at 2.39 and 1 at 2.40 Å)"}, "shortest_distances_of_other_pairs_Å": {"Ca–Ca": 3.32, "Ca–U": 3.42}, "lowest_mixture_of_other_formulas": [{"formula": "Ca2UO5", "space_group": "P2_1/c", "share_of_atoms": 0.8, "formation_energy_eV_per_atom": -3.417, "structure_is_from": "the Materials Project"}, {"formula": "CaO", "space_group": "Fm-3m", "share_of_atoms": 0.2, "formation_energy_eV_per_atom": -3.219, "structure_is_from": "the Materials Project"}], "energy_above_that_mixture_meV_per_atom": -19}, "measured": ["Measured on Ca3UO6 (phase not stated): formation enthalpy -3305.4 kJ/mol, or -3.4258 eV/atom (298.15 K, solution calorimetry).", "Measured on Ca3UO6 (phase not stated): formation enthalpy -3305.4 kJ/mol (298.15 K, solution calorimetry).", "Measured on Ca3UO6 (P21): volume 14.16 Å³/atom (diffraction)."], "structure": {"cell": {"a": 5.713, "b": 5.953, "c": 10.013, "beta": 123.96}, "sites": [["Ca", "2a", 0, 0, 0], ["Ca", "4e", 0.2238, 0.0541, 0.7409], ["U", "2d", 0.5, 0, 0.5], ["O", "4e", 0.1484, 0.1789, 0.4442], ["O", "4e", 0.2392, 0.7147, 0.4169], ["O", "4e", 0.3983, 0.0706, 0.2678]], "relaxed_in": "r²SCAN", "before_relaxation": {"source": "a calculated one from the Materials Project", "space_group": "P2_1", "cell": {"a": 5.762, "b": 5.982, "c": 8.378, "beta": 90.45}, "sites": [["Ca", "2a", 0.2323, 0, 0.0082], ["Ca", "2a", 0.25, 0.5537, 0.2497], ["Ca", "2a", 0.2586, 0.104, 0.4936], ["U", "2a", 0.2557, 0.5551, 0.7515], ["O", "2a", 0.0379, 0.2352, 0.19], ["O", "2a", 0.0798, 0.266, 0.8278], ["O", "2a", 0.127, 0.4856, 0.5184], ["O", "2a", 0.3811, 0.6206, 0.9832], ["O", "2a", 0.425, 0.8439, 0.6707], ["O", "2a", 0.4438, 0.8829, 0.3031]]}}, "notes_on_the_results": {"notes": ["The crystal's relaxation began in space group P2_1 with 20 atoms in the primitive cell, and ended within 0.03 Å of the higher symmetry of space group P2_1/c.", "Through its 6 O, Ca1 shares faces with 2 Ca, edges with 2 Ca, and corners with 4 Ca (Ca–O–Ca 103 to 113°) and 6 U. Through its 7 O, Ca2 shares a face with 1 Ca, edges with 4 Ca and 3 U, and corners with 6 Ca and 1 U. Through its 6 O, U shares edges with 6 Ca, and corners with 8 Ca.", "The crystal lies 25 meV per atom above another structure of this formula, one from the Materials Project in space group R-3. That structure has a formation energy of −3.422 eV per atom and 15.2 Å³ per atom, and is listed with 20 atoms in its primitive cell. On its own mesh of k-points, that structure's gap is 2.5 eV in r²SCAN. The Materials Project or the COD lists a sample in that space group.", "The relaxed crystal is itself among the listed phases, one from the Materials Project, and the Materials Project or the COD lists a sample in that entry's space group, which needn't be the relaxed crystal's.", "No moments survive from a start with parallel spins.", "The band gap is indirect, from Γ to the zone-boundary point k = (0.5, 0, 0). The least direct gap lies at Γ. Here k is in the reciprocal axes of the conventional cell."]}, "run_times": {"relaxation_and_ground_state": ["The learned potential PET-OMat, first guess at the structure, which DFT may not use (20 atoms): 9 s on 4 vCPUs (AMD EPYC).", "r²SCAN single point, 2 runs (20 atoms): 12 s (24 k-points) and 31 s (36 k-points, spin-polarised) on 4 vCPUs (AMD EPYC).", "r²SCAN single point (20 atoms, 140 k-points): 12 s on 16 vCPUs (AMD EPYC).", "r²SCAN relaxation (20 atoms, 36 k-points, 11 steps): 64 s on 16 vCPUs (AMD EPYC).", "r²SCAN single point with band energies (20 atoms, 36 k-points, bands at 97 k-points): 12 s on 16 vCPUs (AMD EPYC).", "r²SCAN single point with band energies (20 atoms, 36 k-points, bands at 25 k-points): 19 s on 4 vCPUs (AMD EPYC).", "r²SCAN+SOC single point with band energies, 2 runs (20 atoms, 24 k-points): 13 s (bands at 14 k-points) and 15 s (with a search for the band edges over many further k-points) on 16 vCPUs (AMD EPYC).", "Together these used 36 vCPU-minutes."]}}